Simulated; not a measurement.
{"formula": "YMg2Co", "space_group": "Cmcm", "property": "magnetocrystalline anisotropy and orbital moments", "method": {"name": "r²SCAN with spin–orbit coupling, in the projected form, by second variation, summed by tetrahedra", "program": "dft", "known_error": "On 20 ferromagnetic metals in our tests, given their measured structures and orders, it had the measured easy direction for 16 and the anisotropy constant within a factor of two for 10, but another order can reverse its sign. r²SCAN has no unique form for spins that can tilt. On 60 random magnets with small cells, in the DFT code but with smearing, older PAW data and coarser k-meshes, the spin–orbit part in its multicollinear form, which we trust less, differed from the projected form's by a median of 21%, and had the other sign for 6. In the projected form, second variation came within 10% of self-consistent runs for 56 of the 58 of those that had both."}, "notes": ["The anisotropy is for 0 K, and includes the dipolar energy. We haven't tested the orbital moments against measurements.", "The remaining notes are on the crystal's structure and ground state.", "r²SCAN puts the magnetic metals Cr, Fe and Co too low in energy beside many of their compounds, so one that has been made can seem unstable, most of all where that element is among its competing phases.", "r²SCAN can give a metal moments that are too large, or that the real one lacks, and can choose the wrong order."], "values": {"anisotropy_constant_MJ_per_m3": 0.12, "anisotropy_energy_meV_per_magnetic_atom": 0.065, "easy_axis": "a", "hard_axis": "b", "direction_is_clear_of_the_k_point_error": true, "orbital_moments_μB": {"spins along a": {"Y": -0.001, "Co": 0.073}, "spins along c": {"Y": -0.006, "Co": 0.07}}}, "structure": {"cell": {"a": 3.886, "b": 10.156, "c": 8.554}, "sites": [["Y", "4c", 0, 0.0612, 0.25], ["Mg", "8f", 0, 0.3484, 0.0539], ["Co", "4c", 0, 0.7661, 0.25]], "relaxed_in": "r²SCAN", "starting_structure": "a calculated one from the Alexandria database"}, "ground_state": {"method": "r²SCAN", "program": "dft", "energy_above_hull_meV_per_atom": 96, "magnetic_order": "antiferromagnetic"}, "notes_on_the_results": {"notes": ["In the calculated order, spins are parallel out to 3.89 Å, and opposed in all of the Co–Co pairs at 4.71 Å and in all at 5.44 Å. The real crystal's pattern can be another.", "Spin–orbit coupling is added to the collinear state by second variation. In r²SCAN the spin moments within atomic spheres are Y ±0.07, Co ±1.51 μB.", "The easiest direction is a. Spins along c cost 0.065 meV per magnetic atom more, and along b, the hardest, 0.144. The barrier between the first two is K = 0.124 MJ/m³, to within about 0.004 from the k-points and how they are summed.", "In meV per magnetic atom, the energy along c less that along a is made of +0.061 from spin–orbit coupling in second variation with smearing, −0.001 from removing the smearing and +0.005 from the dipolar fields between the atoms (without a sample's shape). Half the change in each element's spin–orbit energy is Y +0.012, Mg −0.001, Co +0.050. That splits what two elements cause together equally between them, and would add up to the first part if second order were exact.", "Orbital moments are means over a site's atoms, projected on orthogonalised (Löwdin) atomic orbitals, in second variation, and positive where parallel to the atom's spin.", "The dipolar part is summed over the spin density of the run without spin–orbit coupling. It leaves out each atom's field on itself, taking an atom to be all the points that lie nearest to it.", "In its projected form, r²SCAN sees the spin density only along the direction that is being tested, so a tilt of the spins away from that direction has no exchange field.", "The finest k-mesh has 1,440 points. The directions' energies are summed on it by tetrahedra, which have no smearing but converge more slowly with the k-mesh. The density, the spin and orbital moments and the elements' shares have a Gaussian smearing of 0.1 eV. The PAW data and the cutoff, of 561 eV, are the defaults of the DFT code."]}, "run_times": {"this_property": ["r²SCAN single point (16 atoms, 180 k-points, spin-polarised): 29 s on 8 vCPUs (Intel Xeon).", "NumPy and SciPy, dipolar sum over the spin density: 4 s on 8 vCPUs (Intel Xeon).", "r²SCAN single point with force-theorem magnetic anisotropy, continued from the converged state (16 atoms, 180 k-points, 1,440-point k-mesh for the non-self-consistent bands, spin-polarised): 5.5 min on 8 vCPUs (Intel Xeon).", "Together these used 48 vCPU-minutes."]}}